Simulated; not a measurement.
{"material": "amorphous Si₆₁Ba₂₆La₁₃ oxynitride with 13% N", "nominal_atomic_percent": {"Ba": 10.11, "La": 5.05, "N": 7.95, "O": 53.18, "Si": 23.71}, "how_its_cells_were_made": "The learned potential PET-MAD-S 1.6 cooled 6 melts of about 100 atoms (starting temperature 4000 to 4400 K) at 88 to 97 K/ps, with its pressure corrected to DFT's, to 45% of their starting temperature, and then to 300 K in a few ps. VASP, in r²SCAN+rVV10 without spin, then relaxed each glass's atoms and volume at 0 K. Springs kept the hot anions from pairing. So fast a quench leaves more disorder than a real glass has, and the composition may really crystallise or unmix.", "cell": "Number 3 of 6. One cell's values scatter about the glass's.", "atoms_in_the_cell": {"Ba": 10, "La": 6, "N": 8, "O": 53, "Si": 23}, "structure": {"method": "A learned potential's quench, last relaxed in r²SCAN+rVV10 by our DFT code.", "cubic_cell_side_angstrom": 11.595, "positions_angstrom": {"Ba": [[4.74, 0.62, 5.59], [7.76, 6.17, 0.35], [8.69, 9.39, 4.33], [10.65, 10.44, 8.8], [8.32, 1.82, 3.28], [7.14, 1.43, 9.84], [1.12, 6.79, 3.39], [3.76, 3.69, 1.16], [3.0, 10.11, 8.97], [0.78, 2.37, 3.83]], "La": [[7.3, 9.05, 8.78], [8.49, 10.03, 0.45], [1.48, 10.27, 5.51], [4.53, 8.15, 5.52], [11.57, 3.83, 9.78], [4.08, 6.76, 9.96]], "N": [[8.13, 5.57, 7.01], [10.05, 5.48, 2.63], [5.15, 7.72, 0.96], [6.5, 3.87, 8.64], [4.28, 10.51, 1.18], [10.72, 2.71, 1.82], [1.5, 10.0, 1.78], [5.04, 3.95, 3.7]], "O": [[6.39, 6.19, 2.69], [6.97, 8.1, 6.39], [3.03, 0.87, 1.87], [2.03, 2.96, 10.56], [11.51, 9.04, 3.89], [4.29, 2.34, 9.18], [2.06, 7.95, 5.56], [11.37, 1.35, 7.43], [3.3, 0.56, 10.81], [9.53, 4.04, 0.14], [7.42, 0.21, 5.13], [2.35, 4.32, 3.2], [0.27, 5.08, 0.69], [8.56, 1.39, 0.64], [0.95, 8.72, 7.72], [2.92, 8.69, 11.38], [3.22, 10.61, 3.86], [10.23, 10.4, 2.01], [6.47, 11.41, 7.6], [10.57, 1.99, 10.56], [8.55, 6.79, 4.66], [5.34, 1.56, 0.54], [8.61, 5.6, 9.49], [8.69, 1.22, 7.35], [3.1, 4.09, 5.71], [5.15, 9.33, 10.34], [9.51, 8.07, 8.48], [7.83, 4.42, 3.94], [0.7, 7.7, 0.71], [3.76, 4.71, 8.21], [1.63, 5.91, 7.13], [3.63, 6.3, 4.28], [0.46, 11.52, 3.7], [7.61, 8.43, 2.02], [0.69, 9.85, 10.66], [2.02, 1.18, 6.02], [3.6, 10.19, 6.49], [10.08, 2.05, 5.17], [1.78, 6.02, 10.41], [3.38, 7.65, 7.88], [8.8, 10.28, 6.84], [8.35, 10.82, 9.92], [6.13, 5.94, 5.28], [10.79, 6.5, 10.43], [10.19, 4.98, 5.32], [8.24, 8.25, 10.83], [10.67, 5.76, 7.97], [9.94, 3.46, 7.49], [5.66, 8.65, 3.65], [6.28, 6.62, 8.87], [1.48, 3.38, 7.6], [4.74, 4.63, 10.58], [2.02, 1.07, 8.67]], "Si": [[2.89, 1.82, 9.87], [9.72, 4.97, 6.89], [10.54, 4.37, 1.48], [4.92, 3.89, 9.14], [4.53, 9.09, 0.25], [1.4, 9.16, 0.29], [3.59, 4.69, 4.21], [7.25, 5.35, 8.52], [9.97, 1.99, 6.74], [0.55, 6.41, 11.34], [0.04, 10.25, 2.78], [6.12, 7.84, 2.35], [7.45, 6.67, 5.91], [2.55, 4.59, 7.13], [6.25, 5.07, 3.87], [9.83, 6.67, 9.1], [2.94, 10.81, 2.31], [9.85, 2.3, 0.39], [4.16, 0.53, 0.65], [1.91, 7.56, 7.14], [9.2, 5.39, 4.03], [1.37, 1.74, 7.33], [7.81, 11.53, 6.69]]}}, "density": {"method": "The volume that VASP's r²SCAN+rVV10 gave after the learned potential's quench.", "known_error": "It was 4% from the measured density (root mean square) in 45 oxide glasses and dense films.", "g_per_cm3": 4.06}, "thermal_conductivity": {"method": "Calculated by the harmonic theory of Allen and Feldman, in r²SCAN+rVV10 without spin, by our plane-wave PAW DFT code. That relaxed the cell's atoms again at its volume, to 0.003 eV/Å, and found its force constants by perturbation theory, at 500 eV and Γ. They were interpolated to 4×4×4 wavevectors, with the long-ranged forces of the Born charges. A mode's diffusivity sums its couplings to the others by the heat flux, and we gave that sum's delta function a Gaussian's standard deviation of 1.2 meV, which is four spacings of the lower half of the modes. The modes have Bose–Einstein statistics, and the structure is frozen at every temperature. Anharmonicity, the long free paths of sound waves, any electrons' heat and a film's interfaces are left out.", "known_error": "It usually reads low, and it failed its check on films. For about 55 bulk oxide glasses at room temperature, it gave a median 0.8 of the measured value, and 0.65 to 1.1 for eight in ten. About a quarter of those were measured as diffusivities, which we multiplied by our own heat capacities. For 19 oxide and nitride films the median was 0.8 too, but that range was 0.5 to 1.6, and it predicted the changes between one laboratory's films no better than assuming none. In–Zn and In–Ga–Zn oxides read 0.45 to 0.75, and no oxide of Hf or Zr could be checked. Other temperatures are nearly unchecked, and the cold values can be much lower still, as Si₃N₄'s was at 100 K.", "at_300_k_w_per_m_k": 0.545, "along_x_y_and_z_at_300_k_w_per_m_k": [0.536, 0.513, 0.586], "by_temperature_w_per_m_k": {"100 K": 0.308, "150 K": 0.401, "200 K": 0.465, "250 K": 0.511, "300 K": 0.545, "400 K": 0.591, "500 K": 0.62, "600 K": 0.638}}, "dielectric_response": {"method": "Perturbation theory in r²SCAN+rVV10 by our DFT code, on a shifted 2×2×2 mesh, with the ions' part from the harmonic modes at Γ. One soft mode can dominate that part in a cell.", "known_error": "These weren't themselves checked against measurements. In 356 oxide cells both constants were a median 2% above those of a method in VASP, whose static constant erred by about 25% against measured oxides. That one was 1.6 to 1.8 times too high for five of nine films with much La or Zr, and only 0.4 to 0.6 of the four highest measured constants, those of Nb₂O₅, SrTa₂O₆, LaLuO₃ and a bismuth borate.", "electronic_dielectric_constant": 3.0, "static_dielectric_constant": 12.2, "mean_born_charges_e": {"Ba": 2.67, "La": 3.86, "N": -2.12, "O": -1.95, "Si": 3.07}}, "run_times": ["r²SCAN+rVV10 relaxation, perturbation theory with a field and Allen–Feldman sums in our DFT code (100 atoms): 656 s on 16 vCPUs (Intel Xeon)."]}